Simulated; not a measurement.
{"formula": "FeGa2Cl6", "space_group": "C2/c", "property": "magnetic ground state among collinear orders", "method": {"name": "r²SCAN+U+rVV10 (U = 2.5 eV on Fe)", "program": "dft", "known_error": "On oxides and halides with a U in our tests, it told rightly whether a magnet has a net moment or is an antiferromagnet in 158 of 184, missed measured ordered moments by 0.3 μB on average, and gave an order to 10 of 11 that really have none. Its competing phases and elements may have used any of our builds. Put on one zero, their energies agreed within 0.13 meV per atom in nine of ten, but about one magnetic run in fifty ended in another state."}, "notes": ["The moments are spins alone, and a site's is that within a sphere whose radius is about 0.4 of its atom's shortest bond.", "A label such as Cl1 counts that element's sites, in the structure's order.", "In our tests on five chlorides and bromides, the gap in r²SCAN with a U was up to 1.5 eV too narrow."], "caution": "Some of these results are doubtful; see the notes after them.", "values": {"magnetic_order": "antiferromagnetic", "kind_of_order_is_decided_in_this_method": true, "net_moment_μB_per_formula_unit": 0.0, "site_moments_μB": {"Fe": [3.54, -3.54], "Cl1": [0.07, -0.07, 0.0]}, "list_of_orders": [{"order": "the ground state's order (spins opposed in half of the Fe–Fe pairs at 3.28 Å and all at 8.27 Å)", "energy_meV_per_magnetic_atom": -0.1}, {"order": "spins opposed in half of the Fe–Fe pairs at 3.28 Å and half at 8.27 Å", "energy_meV_per_magnetic_atom": 0.0}, {"order": "spins opposed in none of the Fe–Fe pairs at 3.28 Å and all at 8.27 Å", "energy_meV_per_magnetic_atom": 0.0}, {"order": "spins opposed in half of the Fe–Fe pairs at 3.28 Å and none at 8.27 Å", "energy_meV_per_magnetic_atom": 0.0}, {"order": "parallel spins", "energy_meV_per_magnetic_atom": 0}, {"order": "spins opposed in all of the Fe–Fe pairs at 3.28 Å and all at 8.27 Å", "energy_meV_per_magnetic_atom": 0.5}]}, "structure": {"cell": {"a": 13.828, "b": 10.588, "c": 6.243, "beta": 100.64}, "sites": [["Fe", "4e", 0, 0.0587, 0.25], ["Ga", "8f", 0.0876, 0.4197, 0.2599], ["Cl", "8f", 0.1013, 0.0912, 0.5894], ["Cl", "8f", 0.172, 0.4245, 0.6142], ["Cl", "8f", 0.13, 0.2488, 0.1109]], "relaxed_in": "r²SCAN+U+rVV10 (U = 2.5 eV on Fe)", "starting_structure": "a calculated one from the Alexandria database"}, "ground_state": {"method": "r²SCAN+U+rVV10", "program": "dft", "energy_above_hull_meV_per_atom": 55}, "notes_on_the_results": {"notes": ["By their coarse meshes of k-points, the list's energies can be several meV off.", "The crystal's relaxation moved far from the starting structure.", "Spins are opposed in half of the Fe–Fe pairs at 3.36 Å. The spins form (1 1 −1) layers 2.0 to 3.2 Å apart, two up and two down.", "This is the lowest state found from 14 collinear starts. The list's distances and energies, per Fe, are from rougher runs with fewer k-points, on the structure relaxed from parallel spins. With the two compared states relaxed and with the full k-points, this state lies 105 meV per Fe below parallel spins. The list leaves out further states, from 0.0 up.", "In its magnetic order, a distortion shifts atoms by up to 0.02 Å, which is averaged out in the structure that is given. Before that averaging, Fe has 6 Cl (4 at 2.34 to 2.45 and 2 at 2.91 to 2.96 Å).", "The electrons with a U may settle in several states, and this is the lowest that a search found in this cell."]}}